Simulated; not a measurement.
{"title": "A matched pair for the selective deposition of HfO₂: Hf(NMe₂)₄, with aniline as the inhibitor, on W(110) and on Al₂O₃", "precursor": "Hf(NMe₂)₄ [tetrakis(dimethylamido)hafnium]", "inhibitor": "aniline", "co-reactant": "H₂O [water]", "series": ["Selective deposition: Hf(NMe₂)₄ [tetrakis(dimethylamido)hafnium], after each inhibitor, on two surfaces. The first is bare W(110), and the second is amorphous Al₂O₃ with 7.2 OH per nm²", "Selective deposition: Hf(NMe₂)₄ [tetrakis(dimethylamido)hafnium], after aniline, on two surfaces. The first is bare W(110), and the second is each member in turn"], "method": "Plane-wave PAW DFT, on periodic slabs. Learned potentials quenched any glass and proposed the poses and paths, and r²SCAN+rVV10 refined the lowest, so it gives the structures, bond lengths and charges. The other functionals' energies are single points on those structures, with hybrids only where the slab has a gap. A lower pose or path may exist, and only a few sorts of first reaction were searched. On a layer those were up to three sorts at what is left of the surface, and one attack on the inhibitor.", "known_errors": "Such calculations failed our test of whether they predict a measured selectivity. A kinetic rule, which we fixed beforehand, turned their energies into a call of growth on one surface, on the other, or with no selectivity. It was right for 22 of 50 published cases (44%), where always saying “no selectivity” is right for 25. Of the 25 selective cases it got 6 and had 3 backwards, and it called 9 of the other 25 selective. Where all the functionals agreed it was right for 19 of 38. On 24 further cases it got 11, as does that same guess. This tests the slabs, the energies and that rule together, and says nothing of any one energy's accuracy. The simpler comparisons of rates that are given here weren't tested themselves, and neither they nor the methods' agreement should be read as a forecast of whether or where a film grows. Each surface is one small, ideal patch, which is taken to stay as it is. A rate is that of the most reactive site that was found, however scarce, so a face with few such sites can seem as reactive as one with many. Steps, grain boundaries, dirt, later reactions, the precursor's decomposition in the gas and the growth of nuclei are left out, so a ratio of first steps' rates isn't a film's selectivity. This method's transition states missed our check against measurements: r²SCAN+rVV10 put 18 of 19, mostly of small molecules on silicon and metals, lower against the gas than experiments do, and was off by 0.38 eV on average (76% of their mean size, or 3.7 decades in a rate at 250 °C), and rev-vdW-DF2 by 0.30 eV (59%). A second check judged r²SCAN+rVV10's mean errors by pass marks that we fixed beforehand. Its measurements are mostly of small molecules, and its desorptions mostly of weakly bound ones, near 200 K. The 55 free-energy barriers to desorption from metals were 22% off, mostly too high, which passes, but is no better than guessing one value for all (rev-vdW-DF2 was 30% off, mostly too low, and misses). Without Au and Ag r²SCAN+rVV10's error is 32%, which would miss. The 31 on bare oxides and graphite were 18% off, which passes (rev-vdW-DF2 was 29% off, and misses). The 20 prefactors of desorption were 1.5 decades off, mostly too high, which only just passes, but is no better than guessing one value for all. The 16 free-energy barriers to a first reaction on metals were 26% off, mostly too low, which misses (rev-vdW-DF2 was 26% off, mostly too low, and misses). The 14 free-energy barriers to a layer's decomposition on metals were 51% off, mostly too high, which misses, and is no better than guessing one value for all (rev-vdW-DF2 was 50% off, and misses). The worst was four times too high, in a perfect layer that left its fragments no free site, and 3 more layers gave no value. The 10 chances that a precursor reacts at a collision were 4.2 decades off, too high in 8, which misses, and is no better than guessing one value for all (rev-vdW-DF2 was 4.0 decades off, too high in 8, and misses). About half of those references are our estimates from the dose that saturates a face, whereas the calculation is for its best site. The 12 chances that H₂ or CH₄ reacts at a collision with a metal were 1.6 decades off, too high in 12, which passes (rev-vdW-DF2 was 1.0 decades off, too high in 10, and passes). The 43 full layers' densities were 27% off, which misses. On metals the outcome was right for 42 of 43 molecules that react on heating, and 18 of 27 that leave whole, which misses. Another 5 of its slowest cases hadn't ended. No rate was checked for a precursor of Mo, Ru or Hf, on a native oxide, or for any precursor on a layer. The Al₂O₃ slab isn't in its lowest form. The values here count from the slab as it was prepared, unless they say otherwise.", "definitions": "Energies are electronic ones, in eV, with no zero-point term. A binding energy, a top and a reaction energy count from the surface and the molecule apart, and are negative where they lie lower. A reaction's top is its highest saddle, or what stands in for one, and its products may lie higher still. Its barrier is that top above the whole molecule's bound state, as it's given. No barrier was searched between that state and the gas or a path's start, so the desorption barrier is taken as the binding's size. A reaction's values are those of the site where its path was followed, and its product may lie lower at another. A table of the fastest reaction's rates takes each method's own fastest at each temperature. But on a layer each reaction's way in from the gas was followed too, and gives the top where it's the harder step. A layer's loss counts from the intact layer, with any co-reactant apart. It's that of one of the better-held molecules, so a weaker one may go sooner, and the last ones later. A method that has no value for it is given r²SCAN+rVV10's in the fates. Those and the uptakes are a freshly dosed layer's, before any co-reactant. A star marks what is bound to the surface, and ·H a molecule or ligand that has taken up a hydrogen.", "rates": {"about": "Rates are by transition-state theory, from each named method's energies on r²SCAN+rVV10's structures, with a value for each temperature. The spread is the range of the methods' logarithms. rev-vdW-DF2 and optB88-vdW are close kin, so their agreement shows little. Gases are ideal, with their translation, rigid rotation, symmetry number and spin. Calculated vibrations are r²SCAN+rVV10's harmonic ones, of the whole molecule and of the surface's light atoms that it engages. A small imaginary one counts as real, and any under 50 cm⁻¹ is raised to that. Estimated vibrations come from a rule of ours, which turns a gas's rigid motions into soft vibrations and is fitted to calculated ones, so their prefactors are only typical ones. On 919 calculated states, most of them outside that fit, it misses the free energy's thermal part by 12% on average (about 13-fold in a rate at 280 °C), and by far more with bulky ligands, so it's shifted to match a like calculated state where there is one. For a bulky precursor that is bonded or reacting on an insulator's layer, that shift instead comes from fits of ours to how tightly its structure is held, made on about 4,000 calculated states. With each face left out in turn, they miss those states' thermal part by 5% on average (about threefold in a rate at 250 °C). They're less sure in the most crowded states, and at a top that is no saddle. On a conductor's layer the same fits are used, and are less sure, since they were made on insulators. They're corrected there by half of their mean miss on the clean face, for that precursor or else for others. Every site is taken to cover 0.2 nm², to match the calculated one, to ignore its neighbours and to trap each molecule that strikes it while it's empty. Desorption follows from that by detailed balance. “At once” marks a constant over kT/h, about 10¹³ s⁻¹, where this theory fails and no spread is given. A reaction's rate is how fast an unreacted site is converted for good, if that were its only reaction. A product can fall back until its by-product leaves, or until a further step uses it up, which is assumed to take a second. Only the time that a site spends unreacted is counted, so a rate can exceed that step's. A layer's group that leaves as a molecule counts as lost only once it's in the gas. An H atom that splits off an arriving molecule on a metal is assumed not to return. The rate includes the wait for a molecule, so it can't exceed the collisions, and methods that all reach that limit may still differ on the barrier. Tunnelling, other conformers and a weakly bound molecule's free gliding are left out, so the spread isn't the whole error. These are single steps on an ideal face, and not rates of growth.", "celsius": [150, 250, 350], "pressures_Pa": {"precursor": 10, "inhibitor": 100, "co-reactant": 100}}, "surfaces": {"W(110)": {"is": "bare W(110)", "work_function_eV": {"r²SCAN+rVV10": 4.99}}, "Al₂O₃": {"is": "amorphous Al₂O₃ with 7.2 OH per nm²", "note": "This is one patch of 1.1 nm² of one glass, whose sites differ from each other and from other patches'.", "slab's_band_edges_from_the_vacuum_eV": {"r²SCAN+rVV10": {"highest_filled": -6.72, "lowest_empty": -2.14}, "HSE06-D3(BJ)": {"highest_filled": -7.6, "lowest_empty": -1.92}}}}, "precursor_on_the_clean_surfaces": {"W(110)": {"cell": "1.13 nm², 64 atoms before the gas, 3×3 k-points and 510 eV", "whole_molecule": {"held_by": "3 bonds between its Hf and the face's W and 3 bonds between its N and the face's W", "shortest_distances_Å": {"its Hf to the face's W": 2.97, "its N to the face's W": 2.3}, "its_most_stretched_bond": "Hf–N, by 7%", "bader_charge_of_the_bound_molecule_e": -0.37, "binding_energy_eV": {"r²SCAN+rVV10": -4.02, "rev-vdW-DF2": -3.41, "optB88-vdW": -3.36, "spread": "0.66 eV (16%)"}, "vibrations": "calculated", "desorption": {"log10_prefactor_per_second_at_250_C": 23.8, "log10_rate_constant_per_second": {"r²SCAN+rVV10": [-23.7, -14.6, -8.5], "rev-vdW-DF2": [-16.6, -8.8, -3.6], "optB88-vdW": [-15.9, -8.3, -3.2], "spread": [7.8, 6.3, 5.3]}}}, "fastest_reaction_by_r²SCAN+rVV10_at_250_C": {"equation": "Hf(NMe₂)₄ → C₈H₂₃HfN₄* + H*, by C–H scission", "sort": "scission of one of its C–H bonds", "lengths_at_its_top_Å": {"C–H, parting": 1.48}, "bader_charge_of_the_gas's_atoms_at_its_end_e": -1.24, "reaction_energy_eV": {"r²SCAN+rVV10": -4.89, "rev-vdW-DF2": -4.13, "optB88-vdW": -3.96, "spread": "0.93 eV (19%)"}, "vibrations": "calculated", "log10_prefactor_per_second_at_250_C": 13.2}, "other_reactions": [{"equation": "Hf(NMe₂)₄ → Hf(NMe₂)₃* + NMe₂*", "doubts": ["Some of these results are doubtful; see the notes after them."], "r²SCAN+rVV10": {"reaction_energy_eV": -4.24}, "notes_on_the_results": {"doubts": ["At 250 °C its product mostly falls back.", "One of its bonds parts where no saddle was located, so its saddle is that of another stage."]}}]}, "Al₂O₃": "It isn't given here."}, "inhibitor_on_the_clean_surfaces": {"W(110)": {"cell": "1.13 nm², 64 atoms before the gas, 3×3 k-points and 510 eV", "whole_molecule": {"held_by": "10 bonds between its C and the face's W and 1 bond between its N and the face's W", "shortest_distances_Å": {"its C to the face's W": 2.19, "its N to the face's W": 2.28}, "its_most_stretched_bond": "C–C, by 6%", "bader_charge_of_the_bound_molecule_e": -1.12, "binding_energy_eV": {"r²SCAN+rVV10": -3.68, "rev-vdW-DF2": -3.2, "optB88-vdW": -2.91, "spread": "0.77 eV (21%)"}, "vibrations": "calculated", "desorption": {"log10_prefactor_per_second_at_250_C": 19.5, "log10_rate_constant_per_second": {"r²SCAN+rVV10": [-24.6, -16.1, -10.4], "rev-vdW-DF2": [-18.8, -11.5, -6.5], "optB88-vdW": [-15.3, -8.7, -4.2], "spread": [9.3, 7.4, 6.2]}}}, "fastest_reaction_by_r²SCAN+rVV10_at_250_C": {"equation": "aniline → NHPh* + H*, by N–H scission", "doubts": ["Some of these results are doubtful; see the notes after them."], "sort": "scission of its N–H bond", "lengths_at_its_top_Å": {"N–H, parting": 1.38}, "bader_charge_of_the_gas's_atoms_at_its_end_e": -1.82, "reaction_energy_eV": {"r²SCAN+rVV10": -3.94, "rev-vdW-DF2": -3.4, "optB88-vdW": -3.14, "spread": "0.80 eV (20%)"}, "vibrations": "calculated", "log10_prefactor_per_second_at_250_C": 13.5, "notes_on_the_results": {"doubts": ["By r²SCAN+rVV10 at 250 °C its H could return within a second, so its rate holds only if that H is carried off.", "Its reaction energy is that of a lower form of the product, to which no way was calculated."]}}, "other_reactions": [{"equation": "aniline → C₆H₆N* + H*, by C–H scission", "r²SCAN+rVV10": {"reaction_energy_eV": -3.82}}]}, "Al₂O₃": {"cell": "1.11 nm², 111 atoms before the gas, 1×1 k-points and 540 eV", "whole_molecule": {"held_by": "1 bond between its N and the face's Al", "shortest_distances_Å": {"its N to the face's Al": 2.1}, "its_most_stretched_bond": "N–C, by 3%", "bader_charge_of_the_bound_molecule_e": 0.04, "binding_energy_eV": {"r²SCAN+rVV10": -1.44, "rev-vdW-DF2": -1.32, "optB88-vdW": -1.52, "HSE06-D3(BJ)": -1.51, "ωB97M-V": -1.55, "spread": "0.23 eV (16%)"}, "vibrations": "calculated", "desorption": {"log10_prefactor_per_second_at_250_C": 18.0, "log10_rate_constant_per_second": {"r²SCAN+rVV10": [2.4, 5.4, 7.4], "rev-vdW-DF2": [3.9, 6.6, 8.4], "optB88-vdW": [1.5, 4.7, 6.8], "HSE06-D3(BJ)": [1.7, 4.8, 6.9], "ωB97M-V": [4.5, 6.6]}}}, "fastest_reaction_by_r²SCAN+rVV10_at_250_C": {"equation": "OH* + aniline → NHPh* + H₂O", "sort": "condensation of its N–H with the face's O–H group", "lengths_at_its_top_Å": {"N–H, parting": 1.31, "H–O, forming": 1.21, "Al–N, forming": 1.96}, "reaction_energy_with_the_by_product_in_the_gas_eV": {"r²SCAN+rVV10": 0.28, "rev-vdW-DF2": 0.31, "optB88-vdW": 0.21, "HSE06-D3(BJ)": 0.16, "ωB97M-V": 0.24, "spread": "0.15 eV (54%)"}, "the_same_with_the_product_settled_to_a_lower_form_which_the_rates_do_not_use_eV": {"r²SCAN+rVV10": 0.14, "rev-vdW-DF2": 0.18, "optB88-vdW": 0.05, "HSE06-D3(BJ)": -0.06, "ωB97M-V": 0.05, "spread": "0.24 eV (171%)"}, "desorption_barrier_of_the_by_product_eV": {"r²SCAN+rVV10": 0.61, "rev-vdW-DF2": 0.57, "optB88-vdW": 0.6, "HSE06-D3(BJ)": 0.6, "ωB97M-V": 0.57, "spread": "0.04 eV (7%)"}, "vibrations": "calculated", "log10_prefactor_per_second_at_250_C": 12.6}, "other_reactions": [{"equation": "aniline → NHPh* + H*, by N–H scission", "r²SCAN+rVV10": {"reaction_energy_eV": -0.71}, "notes_on_the_results": {"doubts": ["At 250 °C its product mostly falls back."]}}]}}, "inhibitor_layers": {"W(110)": {"form": "a layer of C₆H₆N from aniline, held by N–W and C–W bonds (aniline → C₆H₆N* + ½ H₂)", "molecules_in_the_cell": 4, "molecules_per_nm2": 2.7, "height_Å": 3.5, "bonds_to_the_face": {"N–W": {"for_each_molecule": 2.0, "mean_Å": 2.21}, "C–W": {"for_each_molecule": 6.0, "mean_Å": 2.4}}, "share_of_the_face_hidden_from_above": 0.9, "widest_opening_from_above_Å": 1.9, "widest_opening_with_one_missing_Å": 4.2, "energy_of_adding_the_first_eV": {"r²SCAN+rVV10": -3.16, "rev-vdW-DF2": -2.84, "optB88-vdW": -2.62, "spread": "0.54 eV (17%)"}, "loss_by_H₂O": {"equation": "C₆H₆N* + H₂O → aniline + OH*", "doubts": ["Some of these results are doubtful; see the notes after them."], "note": "In r²SCAN+rVV10 its top is crossed far faster than this, and the rate is set by the escape of what leaves.", "vibrations": "calculated", "notes_on_the_results": {"doubts": ["The layer is crowded, in that its weakest molecule gains 1.6 eV less than a lone one in r²SCAN+rVV10. Any one molecule's loss can relieve that, so a fast loss may only thin the layer."]}}}, "Al₂O₃": {"form": "a layer of C₆H₆N from aniline, held by N–Al bonds, in place of some of the face's OH (aniline + OH* → C₆H₆N* + H₂O)", "molecules_in_the_cell": 5, "molecules_per_nm2": 4.5, "height_Å": 4.5, "bonds_to_the_face": {"N–Al": {"for_each_molecule": 1.4, "mean_Å": 1.93}}, "hydrogen_bonds": {"the face's O–H to its N": {"for_each_molecule": 0.4, "mean_Å": 2.1}}, "share_of_the_face_hidden_from_above": 0.94, "widest_opening_from_above_Å": 1.5, "widest_opening_with_one_missing_Å": 2.7, "face's_protons_left_in_the_cell": {"O–H": 3}, "energy_of_adding_the_first_eV": {"r²SCAN+rVV10": 0.14, "rev-vdW-DF2": 0.19, "optB88-vdW": 0.05, "HSE06-D3(BJ)": -0.06, "ωB97M-V": 0.06, "spread": "0.25 eV (179%)"}, "loss_by_heat": {"equation": "C₆H₆N* + H* → aniline", "doubts": ["Some of these results are doubtful; see the notes after them."], "note": "In r²SCAN+rVV10 its top is crossed far faster than this, and the rate is set by the escape of what leaves.", "reaction_energy_with_the_by_product_adsorbed_eV": {"r²SCAN+rVV10": -0.53, "rev-vdW-DF2": -0.49, "optB88-vdW": -0.52, "HSE06-D3(BJ)": -0.57, "ωB97M-V": -0.64, "spread": "0.15 eV (28%)"}, "reaction_energy_with_the_by_product_in_the_gas_eV": {"r²SCAN+rVV10": 1.11, "rev-vdW-DF2": 1.03, "optB88-vdW": 1.32, "HSE06-D3(BJ)": 1.11, "ωB97M-V": 1.23, "spread": "0.29 eV (26%)"}, "vibrations": "calculated", "log10_rate_per_molecule_per_second": {"r²SCAN+rVV10": [0.8, 4.2, 6.6], "rev-vdW-DF2": [2.2, 5.4, 7.5], "optB88-vdW": [-1.5, 2.4, 5.0], "HSE06-D3(BJ)": [0.4, 3.9, 6.3], "ωB97M-V": [-1.8, 2.1, 4.8], "spread": [4.0, 3.3, 2.7]}, "notes_on_the_results": {"doubts": ["The layer is crowded, in that its weakest molecule gains 0.3 eV less than a lone one in r²SCAN+rVV10. Any one molecule's loss can relieve that, so a fast loss may only thin the layer."]}}, "loss_by_H₂O": {"equation": "C₆H₆N* + H₂O → aniline + OH*", "doubts": ["Some of these results are doubtful; see the notes after them."], "vibrations": "calculated", "notes_on_the_results": {"doubts": ["A stretch of its way has no located saddle, and a higher one may lie there.", "The layer is crowded, in that its weakest molecule gains 0.3 eV less than a lone one in r²SCAN+rVV10. Any one molecule's loss can relieve that, so a fast loss may only thin the layer."]}}, "notes_on_the_results": {"doubts": ["At 200 °C, with the inhibitor at 100 Pa and what it gives off at 0.1 Pa, this layer's free energy is about 1.2 eV a cell above that of the clean face, by r²SCAN+rVV10 and a lone molecule's thermal terms. So it would fill only with more of the inhibitor, or less of that gas."]}}}, "precursor_on_a_full_layer": {"W(110)": {"cell": "1.48 nm², with 136 atoms in the slab and its layer, 2×2 k-points and a cutoff of 510 eV", "whole_molecule": {"held_by": "no bond or hydrogen bond, going by distances", "shortest_distances_Å": {"its H to an inhibitor's H": 2.1}, "height_of_its_Hf_above_the_undisturbed_layer's_highest_heavy_atom_Å": 1.7, "bader_charge_of_the_bound_molecule_e": -0.01, "binding_energy_eV": {"r²SCAN+rVV10": -0.97, "rev-vdW-DF2": -0.82, "optB88-vdW": -1.12, "spread": "0.30 eV (31%)"}, "vibrations": "estimated", "desorption": {"log10_prefactor_per_second_at_250_C": 19.1, "log10_rate_constant_per_second": {"r²SCAN+rVV10": [8.8, 10.8, 12.1], "rev-vdW-DF2": [10.6, 12.3, "at once"], "optB88-vdW": [7.1, 9.4, 11.0], "spread": [3.5, 2.9, null]}}}, "fastest_reaction_by_r²SCAN+rVV10_at_250_C": {"equation": "Hf(NMe₂)₄ → C₈H₂₃HfN₄* + H*, by C–H scission", "doubts": ["Some of these results are doubtful; see the notes after them."], "sort": "scission of one of its C–H bonds", "lengths_at_its_top_Å": {"C–H, parting": 1.63}, "reaction_energy_eV": {"r²SCAN+rVV10": -0.86, "rev-vdW-DF2": -0.47, "optB88-vdW": -0.64, "spread": "0.39 eV (45%)"}, "vibrations": "estimated", "log10_prefactor_per_second_at_250_C": 11.6, "notes_on_the_results": {"doubts": ["By r²SCAN+rVV10 at 250 °C its H could return within a second, so its rate holds only if that H is carried off.", "Its saddle wasn't followed down to the reactants and the products.", "The search moved inhibitors by up to 1.9 Å across the face, and the energies include that. No barrier to those moves was calculated, so the layer may block more than this shows."]}}, "other_reactions": [{"equation": "Hf(NMe₂)₄ → Hf(NMe₂)₃* + NMe₂*", "doubts": ["Some of these results are doubtful; see the notes after them."], "r²SCAN+rVV10": {"reaction_energy_eV": -0.54}, "notes_on_the_results": {"doubts": ["At 250 °C its product mostly falls back.", "The search moved inhibitors by up to 2.3 Å across the face, and the energies include that. No barrier to those moves was calculated, so the layer may block more than this shows."]}}, {"equation": "[C₆H₅N]H* + Hf(NMe₂)₄ → [C₆H₅N]Hf(NMe₂)₃* + HNMe₂, where the inhibitor's group is in square brackets", "r²SCAN+rVV10": {"reaction_energy_with_the_by_product_in_the_gas_eV": -0.62}}]}, "Al₂O₃": {"note": "These take the layer as given, though r²SCAN+rVV10 doesn't show it to stay at 150 or 250 or 350 °C.", "cell": "1.11 nm², with 166 atoms in the slab and its layer, 1×1 k-points and a cutoff of 540 eV", "whole_molecule": {"held_by": "no bond or hydrogen bond, going by distances", "shortest_distances_Å": {"its Hf to an inhibitor's H": 3.1}, "height_of_its_Hf_above_the_undisturbed_layer's_highest_heavy_atom_Å": 3.3, "bader_charge_of_the_bound_molecule_e": 0.01, "binding_energy_eV": {"r²SCAN+rVV10": -0.72, "rev-vdW-DF2": -0.62, "optB88-vdW": -0.94, "HSE06-D3(BJ)": -0.75, "ωB97M-V": -0.82, "spread": "0.32 eV (44%)"}, "vibrations": "estimated", "desorption": {"log10_rate_constant_per_second": {"r²SCAN+rVV10": [11.9, "at once", "at once"], "rev-vdW-DF2": ["at once", "at once", "at once"], "optB88-vdW": [9.2, 11.1, 12.4], "HSE06-D3(BJ)": [11.4, 12.9, "at once"], "ωB97M-V": [10.6, 12.3, "at once"]}}}}}, "precursor_on_a_layer_with_one_molecule_missing": {"W(110)": {"cell": "1.48 nm², with 123 atoms in the slab and its layer, 2×2 k-points and a cutoff of 510 eV", "whole_molecule": {"held_by": "hydrogen bonding of its N to an inhibitor's H", "shortest_distances_Å": {"its N to an inhibitor's H": 2.35}, "height_of_its_Hf_above_the_undisturbed_layer's_highest_heavy_atom_Å": 2.6, "bader_charge_of_the_bound_molecule_e": -0.05, "binding_energy_eV": {"r²SCAN+rVV10": -1.08, "rev-vdW-DF2": -0.88, "optB88-vdW": -1.17, "spread": "0.29 eV (27%)"}, "vibrations": "estimated", "desorption": {"log10_prefactor_per_second_at_250_C": 19.1, "log10_rate_constant_per_second": {"r²SCAN+rVV10": [7.6, 9.8, 11.3], "rev-vdW-DF2": [10.0, 11.7, 12.9], "optB88-vdW": [6.4, 8.9, 10.5], "spread": [3.6, 2.8, 2.4]}}}, "fastest_reaction_by_r²SCAN+rVV10_at_250_C": {"equation": "[C₆H₅N]H* + Hf(NMe₂)₄ → [C₆H₅N]Hf(NMe₂)₃* + HNMe₂, where the inhibitor's group is in square brackets", "sort": "an attack at the inhibitor's own N–H", "lengths_at_its_top_Å": {"N–H, parting": 1.43, "H–N, forming": 1.23, "Hf–N, forming": 3.92}, "reaction_energy_with_the_by_product_in_the_gas_eV": {"r²SCAN+rVV10": -1.25, "rev-vdW-DF2": -0.98, "optB88-vdW": -1.15, "spread": "0.27 eV (22%)"}, "desorption_barrier_of_the_by_product_eV": "The products lie under 0.1 eV higher apart than where the path ended, which may be a strained state.", "vibrations": "estimated", "log10_prefactor_per_second_at_250_C": 11.6}, "other_reactions": [{"equation": "Hf(NMe₂)₄ → C₈H₂₃HfN₄* + H*, by C–H scission", "r²SCAN+rVV10": {"reaction_energy_eV": -1.73}}]}, "Al₂O₃": {"note": "These take the layer as given, though r²SCAN+rVV10 doesn't show it to stay at 150 or 250 or 350 °C.", "cell": "1.11 nm², with 155 atoms in the slab and its layer, 1×1 k-points and a cutoff of 540 eV", "whole_molecule": {"held_by": "no bond or hydrogen bond, going by distances", "shortest_distances_Å": {"its Hf to an inhibitor's C": 3.83}, "height_of_its_Hf_above_the_undisturbed_layer's_highest_heavy_atom_Å": 2.4, "bader_charge_of_the_bound_molecule_e": -0.01, "binding_energy_eV": {"r²SCAN+rVV10": -0.76, "rev-vdW-DF2": -0.62, "optB88-vdW": -1.0, "HSE06-D3(BJ)": -0.84, "ωB97M-V": -0.85, "spread": "0.38 eV (50%)"}, "vibrations": "estimated", "desorption": {"log10_prefactor_per_second_at_250_C": 19.1, "log10_rate_constant_per_second": {"r²SCAN+rVV10": [11.4, 12.9, "at once"], "rev-vdW-DF2": ["at once", "at once", "at once"], "optB88-vdW": [8.5, 10.6, 11.9], "HSE06-D3(BJ)": [10.4, 12.1, "at once"], "ωB97M-V": [10.4, 12.0, "at once"]}}}, "fastest_reaction_by_r²SCAN+rVV10_at_250_C": {"equation": "[C₆H₅N]H* + Hf(NMe₂)₄ → [C₆H₅N]Hf(NMe₂)₃* + HNMe₂, where the inhibitor's group is in square brackets", "doubts": ["Some of these results are doubtful; see the notes after them."], "sort": "an attack at the inhibitor's own N–H", "lengths_at_its_top_Å": {"N–H, parting": 1.79, "H–N, forming": 1.04, "Hf–N, forming": 3.12}, "reaction_energy_with_the_by_product_in_the_gas_eV": {"r²SCAN+rVV10": 0.34, "rev-vdW-DF2": 0.58, "optB88-vdW": 0.25, "HSE06-D3(BJ)": 0.44, "ωB97M-V": 0.12, "spread": "0.46 eV (135%)"}, "desorption_barrier_of_the_by_product_eV": "The products lie under 0.1 eV higher apart than where the path ended, which may be a strained state.", "vibrations": "calculated and estimated", "log10_prefactor_per_second_at_250_C": 8.9, "notes_on_the_results": {"doubts": ["Other bonds changed too, or an inhibitor was pushed up, and the energies include that."]}}}}, "comparison": {"about": "These are calculated steps on ideal slabs, and no forecast of whether or where a film grows, even where the methods agree. A rule that we built on such steps called 22 of 50 published cases of selective deposition rightly (44%), where always saying “no selectivity” gets 25. What follows comes from the same states as the rates above. The precursor's uptake is how often an empty site gains it for at least a second. Where the bound molecule stays that long, every collision is assumed to count, less any that a calculated saddle before that state turns back. Otherwise it's the collisions times the chance of its likeliest reaction that leaves its central atom there. It has a range where a product can fall back or carry that atom off, or where the whole molecule, if it ignored its neighbours, would fill most sites but leaves within a second, as the further step that uses that state up takes a second or no time. Where r²SCAN+rVV10 has a by-product leave within that second, its calculated exit is the further step, and gives no range. By our own criterion the inhibitor stays where a lone molecule takes the layer's form within 100 s at 100 Pa, and then can't return to the gas within a second. A form that loses an H to a metal, or an acidic one to a bare metallic nitride's N or a metal's adsorbed O (whose hop to the metal is assumed), stays instead unless it's over 0.2 eV uphill in free energy, with that H adsorbed or gone as H₂ at 0.1 Pa, and always where we lack the H's energy. The layer is then taken to be complete, unless heat removes one of its molecules, or takes one over the top of a scission on a metal (other than a β hydrogen's), within a second, which may only thin it, and the precursor then has no rate. Nor has it where a form that wouldn't last crosses such a top, or loses one of two fragments other than H, sooner than it returns to the gas. Otherwise, where no form stays the surface is taken to be clean, though a few molecules may still break there, and where only another form does, whose layer wasn't calculated, the precursor has no rate. A layer is full by our own cut-off on what a further molecule gains, and a missing molecule's site is as it was before the inhibitor came. Further bonds, cross-links and reactions of a molecule's leftover ligands are left out, and only a few sorts of loss were searched. A form that has given off a by-product is assumed not to return, though on a hydroxylated oxide it might, by taking a neighbouring OH's proton.", "the_inhibitor's_fate": {"W(110)": {"note": "These leave out its decomposition, which has no calculated rate.", "r²SCAN+rVV10": ["stays unless it decomposes", "stays unless it decomposes", "stays unless it decomposes"], "rev-vdW-DF2": ["stays unless it decomposes", "stays unless it decomposes", "stays unless it decomposes"], "optB88-vdW": ["stays unless it decomposes", "stays unless it decomposes", "stays unless it decomposes"]}, "Al₂O₃": {"r²SCAN+rVV10": ["reacts too slowly to stay", "thins or decomposes", "thins or decomposes"], "rev-vdW-DF2": ["reacts too slowly to stay", "reacts too slowly to stay", "reacts too slowly to stay"], "optB88-vdW": ["reacts too slowly to stay", "thins or decomposes", "thins or decomposes"], "HSE06-D3(BJ)": ["reacts too slowly to stay", "thins or decomposes", "thins or decomposes"], "ωB97M-V": ["reacts too slowly to stay", "reacts too slowly to stay", "thins or decomposes"]}}, "at_250_C": {"the inhibitor": "By r²SCAN+rVV10, on W(110) the inhibitor stays unless it decomposes, and on Al₂O₃ it thins or decomposes. On W(110) no rate is given for the layer's loss by heat. On Al₂O₃ heat removes a better-held molecule of the layer in about 10^-4 s (C₆H₆N* + H* → aniline, +1.1 eV). What that leaves can differ from the calculated gap. On Al₂O₃ H₂O removes a better-held molecule of the layer in very roughly 10^1 s (C₆H₆N* + H₂O → aniline + OH*, -0.2 eV). What that leaves can differ from the calculated gap. By rev-vdW-DF2 and ωB97M-V, on Al₂O₃ it reacts too slowly to stay."}}, "run_times": {"about": "Measured hours of all the calculations that this pair draws on, most of which other records share. A card is a GPU.", "programs": ["dft", "dft", "PET-MAD-S 1.6.0", "simple-dftd3 1.7"], "r²SCAN+rVV10": {"core_hours": 1095.06}, "rev-vdW-DF2": {"core_hours": 140.3}, "optB88-vdW": {"core_hours": 152.67}, "HSE06-D3(BJ)": {"core_hours": 1.46, "card_hours": 0.16}, "ωB97M-V": {"core_hours": 3.88, "card_hours": 0.29}, "searches, and other runs": {"core_hours": 644.07, "card_hours": 0.3}}}